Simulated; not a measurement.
{"material": "amorphous CaMgO₂ on GaN", "family": "amorphous insulators on GaN and silicon carbide", "design": {"channel": "GaN", "host": "Ca", "guest": "Mg", "share": 0.5, "nitrogen": 0}, "what": "one cell of amorphous CaMgO₂", "formula": "Ca30Mg30O60", "method": "Quenched from the melt with the learned potential PET-MAD, which also gave the vibrations, and relaxed with its cell in r²SCAN (our DFT code). The gap with vibrations is from one snapshot, so its difference from the gap at rest is noisy. A gap is at Γ. It passes over one filled level for every 20 anions, and up to as many empty ones that are spread over fewer than ten atoms. The optical permittivity is from r²SCAN in VASP.", "check_against_measurements": {"summary": "Barriers for holes were compared with 18 photoemission values from three groups, mostly of simple oxides on GaN. A change of insulator within one group's values was 0.63 eV off, against 1.03 eV for predicting no change, but among the metal oxides alone it was hardly better than predicting no change. Barriers for electrons failed the same check (1.6 eV off, no better than no change), and oxynitrides, the interface's own dipole and the other properties are unchecked.", "properties": {"barrier for holes": {"bar": "missed, with an error in a change of 0.63 eV, where 0.5 was allowed and predicting no change gives 1.03", "least_change_taken_as_resolved": "0.65 eV"}}, "failed": {"barrier for electrons": "an error in a change of 1.63 eV, against a bar of 0.50 and 1.60 for predicting no change"}}, "known_limit": "Against 12 measured cases on GaN and SiC, ten of this method's conduction edges were within about 0.8 eV, as often high as low. MgO's was about 3 eV too low, and that of an oxide of Al and Ti 1.5 eV too high. So a change in the barrier for electrons between insulators was no better than predicting none.", "caveats": ["By our own rule, a cell is partly crystallised if its cations' strongest Bragg peak is over half a perfect crystal's. Glassy ones have 0.15 to 0.4 of it, and some lie between.", "The hybrid's gaps of these glasses can miss those of real films by about 2 eV either way. Silica's is 9.9 eV against a measured 8.9 (Afanas'ev and Stesmans, 2000), and MgO's barriers on GaN are 2.3 eV for holes and 0.1 for electrons, against a measured 1.2 and 2.8 (Supardan and colleagues, 2019)."], "quench_ps": 14.1, "partly_crystallised": false, "density_g_cm3": 2.971, "optical_permittivity_zz": 3.17, "gap_ev": {"r2scan": 3.32, "hse06": 4.251, "dielectric_dependent_pbe0": 5.56, "dielectric_dependent_pbe0_with_vibrations": 5.501}, "cations": {"Ca": {"anions_around": 5.467, "median_bond_angstrom": 2.341}, "Mg": {"anions_around": 4.367, "median_bond_angstrom": 2.014}}, "largest_force_left_ev_angstrom": 0.045, "structure_from_learned_potential": {"lattice_angstrom": [[11.825, 0.0, 0.0], [0.0, 11.825, 0.0], [0.0, 0.0, 11.825]], "sites_fractional": [["O", 0.8994, 0.1607, 0.0751], ["Mg", 0.4364, 0.4992, 0.2191], ["O", 0.3078, 0.9985, 0.9377], ["O", 0.8298, 0.8633, 0.8165], ["Ca", 0.8579, 0.0961, 0.5005], ["O", 0.5617, 0.8757, 0.6923], ["Ca", 0.201, 0.6349, 0.9654], ["O", 0.0317, 0.0763, 0.5901], ["Ca", 0.1686, 0.1811, 0.6648], ["O", 0.7806, 0.9941, 0.6287], ["O", 0.9412, 0.2058, 0.3574], ["O", 0.3438, 0.1685, 0.761], ["Ca", 0.1955, 0.6945, 0.6901], ["O", 0.5324, 0.5041, 0.0665], ["Ca", 0.0546, 0.7208, 0.4416], ["O", 0.5833, 0.6191, 0.7846], ["Ca", 0.9053, 0.2823, 0.7408], ["Ca", 0.8558, 0.8188, 0.6169], ["Ca", 0.8556, 0.9455, 0.9864], ["Ca", 0.614, 0.9764, 0.5348], ["Mg", 0.2846, 0.6141, 0.4619], ["Mg", 0.4792, 0.2301, 0.8418], ["Mg", 0.3407, 0.4028, 0.5279], ["Ca", 0.0382, 0.2218, 0.1962], ["Mg", 0.5187, 0.7046, 0.33], ["Ca", 0.4088, 0.1646, 0.5781], ["Mg", 0.8336, 0.3262, 0.4246], ["O", 0.2676, 0.0151, 0.5206], ["Ca", 0.5317, 0.964, 0.2827], ["O", 0.078, 0.5759, 0.8118], ["O", 0.5694, 0.5445, 0.3198], ["Ca", 0.2798, 0.0315, 0.1315], ["O", 0.1199, 0.6711, 0.2703], ["O", 0.0218, 0.9154, 0.4144], ["Mg", 0.5401, 0.2522, 0.3659], ["O", 0.1043, 0.403, 0.2267], ["Mg", 0.2583, 0.1519, 0.9081], ["Ca", 0.6589, 0.4266, 0.9375], ["O", 0.0295, 0.8928, 0.9584], ["O", 0.5426, 0.3749, 0.7946], ["Mg", 0.4878, 0.2371, 0.1061], ["O", 0.5744, 0.1317, 0.6587], ["Mg", 0.1626, 0.9363, 0.8772], ["Ca", 0.4475, 0.9884, 0.79], ["O", 0.578, 0.7965, 0.2107], ["O", 0.8321, 0.1318, 0.8459], ["O", 0.1593, 0.1606, 0.0525], ["O", 0.4062, 0.5517, 0.581], ["O", 0.1321, 0.5695, 0.5437], ["O", 0.3794, 0.2793, 0.9801], ["O", 0.8414, 0.6398, 0.6616], ["Ca", 0.0962, 0.3977, 0.4667], ["Mg", 0.6966, 0.0679, 0.7555], ["O", 0.4396, 0.3238, 0.246], ["Mg", 0.802, 0.5905, 0.4954], ["O", 0.7256, 0.7574, 0.018], ["O", 0.7046, 0.0104, 0.0902], ["Mg", 0.2753, 0.7721, 0.2473], ["O", 0.857, 0.7329, 0.4393], ["Mg", 0.5434, 0.4885, 0.4698], ["Mg", 0.1587, 0.4278, 0.8044], ["Ca", 0.6733, 0.4252, 0.1997], ["Mg", 0.2155, 0.5371, 0.2455], ["O", 0.7466, 0.9852, 0.3547], ["Mg", 0.3486, 0.8735, 0.4636], ["Mg", 0.7186, 0.8575, 0.159], ["Ca", 0.9845, 0.5225, 0.6571], ["O", 0.0779, 0.3534, 0.674], ["O", 0.274, 0.4592, 0.3847], ["O", 0.2194, 0.158, 0.2827], ["O", 0.8243, 0.5126, 0.1191], ["O", 0.3291, 0.9204, 0.3018], ["O", 0.0734, 0.3429, 0.9264], ["O", 0.9099, 0.4757, 0.4289], ["Mg", 0.7219, 0.5479, 0.7215], ["O", 0.5846, 0.0979, 0.8893], ["Ca", 0.5522, 0.6973, 0.0563], ["Ca", 0.9748, 0.7437, 0.8461], ["Ca", 0.207, 0.3421, 0.0659], ["Mg", 0.3995, 0.4491, 0.979], ["O", 0.2498, 0.2658, 0.4992], ["O", 0.362, 0.6467, 0.3022], ["O", 0.5058, 0.8164, 0.4552], ["Ca", 0.9448, 0.4785, 0.9569], ["Mg", 0.1234, 0.9233, 0.5602], ["O", 0.4838, 0.1001, 0.4108], ["Ca", 0.0582, 0.8032, 0.1261], ["O", 0.6672, 0.5192, 0.5662], ["Ca", 0.5295, 0.7112, 0.6144], ["O", 0.1068, 0.0947, 0.8293], ["O", 0.2511, 0.7978, 0.0897], ["O", 0.8757, 0.8147, 0.1868], ["Ca", 0.9508, 0.0047, 0.7489], ["Mg", 0.8709, 0.8683, 0.347], ["O", 0.237, 0.7706, 0.5151], ["Ca", 0.9654, 0.5334, 0.249], ["O", 0.8133, 0.4392, 0.816], ["O", 0.2457, 0.7859, 0.8458], ["Mg", 0.023, 0.1732, 0.9559], ["O", 0.3126, 0.5, 0.8438], ["Mg", 0.2896, 0.3027, 0.3273], ["Mg", 0.5517, 0.0015, 0.0216], ["Mg", 0.4551, 0.5103, 0.7498], ["Ca", 0.6383, 0.3116, 0.631], ["Mg", 0.3442, 0.8422, 0.964], ["Mg", 0.3264, 0.0704, 0.3711], ["O", 0.8152, 0.2694, 0.579], ["Ca", 0.0934, 0.096, 0.4136], ["O", 0.047, 0.8313, 0.6776], ["Ca", 0.656, 0.7944, 0.8404], ["Ca", 0.7763, 0.1355, 0.232], ["O", 0.5046, 0.8554, 0.9517], ["O", 0.4652, 0.0762, 0.1412], ["O", 0.9997, 0.6498, 0.0283], ["Mg", 0.7399, 0.1602, 0.9886], ["O", 0.2972, 0.5085, 0.1017], ["O", 0.6989, 0.2861, 0.3334], ["O", 0.4908, 0.3351, 0.5043], ["O", 0.6502, 0.279, 0.0633], ["Mg", 0.8442, 0.6758, 0.0873]]}, "structure_after_r2scan": {"lattice_angstrom": [[11.46, -0.107, -0.023], [-0.107, 11.983, -0.322], [-0.023, -0.322, 11.778]], "sites_fractional": [["O", 0.8988, 0.1398, 0.071], ["Mg", 0.4498, 0.4969, 0.2174], ["O", 0.2902, 0.9911, 0.9389], ["O", 0.7882, 0.9852, 0.8713], ["Ca", 0.8112, 0.1132, 0.5111], ["O", 0.5657, 0.9114, 0.6994], ["Ca", 0.2028, 0.6046, 0.986], ["O", 0.0045, 0.1254, 0.5931], ["Ca", 0.2004, 0.1588, 0.6415], ["O", 0.7895, 0.9698, 0.6229], ["O", 0.9209, 0.1867, 0.3522], ["O", 0.3615, 0.1586, 0.7588], ["Ca", 0.17, 0.6791, 0.6821], ["O", 0.5471, 0.5002, 0.0757], ["Ca", 0.0321, 0.6982, 0.4123], ["O", 0.5506, 0.6468, 0.8036], ["Ca", 0.9792, 0.2777, 0.7091], ["Ca", 0.872, 0.8093, 0.5999], ["Ca", 0.8771, 0.9534, 0.0338], ["Ca", 0.6156, 0.9422, 0.5189], ["Mg", 0.3123, 0.6153, 0.4614], ["Mg", 0.4837, 0.2355, 0.8547], ["Mg", 0.3238, 0.3869, 0.5477], ["Ca", 0.0402, 0.2001, 0.1995], ["Mg", 0.5348, 0.6984, 0.3457], ["Ca", 0.468, 0.177, 0.5927], ["Mg", 0.8364, 0.3253, 0.4079], ["O", 0.2459, 0.9972, 0.5196], ["Ca", 0.5357, 0.9782, 0.2683], ["O", 0.0658, 0.5702, 0.8017], ["O", 0.5963, 0.5468, 0.3536], ["Ca", 0.2732, 0.0366, 0.1313], ["O", 0.1028, 0.6345, 0.2522], ["O", 0.0034, 0.8887, 0.4426], ["Mg", 0.5258, 0.2617, 0.382], ["O", 0.1261, 0.3736, 0.234], ["Mg", 0.2542, 0.1457, 0.9048], ["Ca", 0.6811, 0.4122, 0.9575], ["O", 0.0452, 0.8758, 0.971], ["O", 0.5363, 0.3868, 0.8183], ["Mg", 0.4916, 0.2398, 0.1147], ["O", 0.6555, 0.1612, 0.6324], ["Mg", 0.1484, 0.932, 0.8494], ["Ca", 0.4272, 0.9867, 0.8008], ["O", 0.5477, 0.7784, 0.2038], ["O", 0.8688, 0.2097, 0.8427], ["O", 0.1537, 0.1657, 0.0452], ["O", 0.3993, 0.5591, 0.5979], ["O", 0.0448, 0.5866, 0.55], ["O", 0.3837, 0.2761, 0.9855], ["O", 0.8156, 0.7079, 0.7425], ["Ca", 0.0724, 0.4159, 0.482], ["Mg", 0.6819, 0.0461, 0.7453], ["O", 0.4326, 0.3297, 0.2555], ["Mg", 0.7566, 0.5754, 0.4292], ["O", 0.7305, 0.7413, 0.0051], ["O", 0.6912, 0.9866, 0.1159], ["Mg", 0.3656, 0.7708, 0.2091], ["O", 0.8202, 0.724, 0.4327], ["Mg", 0.5452, 0.5017, 0.5088], ["Mg", 0.1741, 0.4377, 0.7931], ["Ca", 0.6932, 0.4183, 0.2152], ["Mg", 0.2259, 0.5277, 0.2576], ["O", 0.732, 0.9775, 0.3636], ["Mg", 0.3316, 0.8627, 0.4461], ["Mg", 0.7015, 0.8324, 0.1492], ["Ca", 0.9016, 0.5359, 0.6563], ["O", 0.1705, 0.3608, 0.645], ["O", 0.2557, 0.4609, 0.4133], ["O", 0.1977, 0.1343, 0.2894], ["O", 0.8199, 0.4945, 0.0855], ["O", 0.3357, 0.9162, 0.2912], ["O", 0.0875, 0.3502, 0.9065], ["O", 0.8608, 0.47, 0.3453], ["Mg", 0.6966, 0.5919, 0.7469], ["O", 0.5841, 0.1074, 0.8827], ["Ca", 0.5446, 0.6834, 0.0084], ["Ca", 0.9673, 0.7354, 0.8616], ["Ca", 0.2117, 0.3387, 0.0596], ["Mg", 0.416, 0.4399, 0.9766], ["O", 0.2972, 0.2327, 0.4798], ["O", 0.3724, 0.6345, 0.3035], ["O", 0.4853, 0.7958, 0.4757], ["Ca", 0.942, 0.4733, 0.9244], ["Mg", 0.1287, 0.8884, 0.5642], ["O", 0.4914, 0.0942, 0.4187], ["Ca", 0.0756, 0.7802, 0.1349], ["O", 0.695, 0.5333, 0.5844], ["Ca", 0.4549, 0.7513, 0.6693], ["O", 0.1094, 0.0971, 0.8157], ["O", 0.2783, 0.7601, 0.0688], ["O", 0.8727, 0.8056, 0.1893], ["Ca", 0.9361, 0.0264, 0.7461], ["Mg", 0.8508, 0.8609, 0.3519], ["O", 0.2244, 0.7524, 0.5106], ["Ca", 0.9784, 0.4952, 0.2025], ["O", 0.7904, 0.468, 0.8038], ["O", 0.2955, 0.8068, 0.7827], ["Mg", 0.0145, 0.1878, 0.9419], ["O", 0.3163, 0.507, 0.8597], ["Mg", 0.2673, 0.2993, 0.3259], ["Mg", 0.5589, 0.0113, 0.0169], ["Mg", 0.4496, 0.5154, 0.7584], ["Ca", 0.6896, 0.347, 0.664], ["Mg", 0.3409, 0.8375, 0.9439], ["Mg", 0.3192, 0.0816, 0.3941], ["O", 0.8808, 0.3526, 0.569], ["Ca", 0.0617, 0.0709, 0.4202], ["O", 0.0508, 0.8511, 0.7084], ["Ca", 0.6773, 0.8269, 0.8405], ["Ca", 0.7609, 0.1364, 0.2242], ["O", 0.5077, 0.8646, 0.9477], ["O", 0.4621, 0.0834, 0.1365], ["O", 0.0022, 0.6347, 0.0271], ["Mg", 0.7574, 0.1529, 0.9583], ["O", 0.3057, 0.4993, 0.1079], ["O", 0.6881, 0.2766, 0.3421], ["O", 0.503, 0.3495, 0.5345], ["O", 0.6632, 0.2628, 0.0739], ["Mg", 0.8432, 0.6597, 0.0854]]}, "run_times": ["r²SCAN and HSE06 on the channel's crystal in our DFT code (4 atoms): 11 s on 16 vCPUs (Intel Xeon).", "melt, quench and vibrations of the glass with PET-MAD, 6 runs (120 atoms): 2,224 to 3,639 s each on 4 vCPUs (AMD EPYC).", "r²SCAN relaxation of the glass in our DFT code, 6 runs (120 atoms): 100 to 439 s each on 16 vCPUs (AMD EPYC, Intel Xeon).", "levels of the glass in our DFT code, once with HSE06 and twice with dielectric-dependent PBE0, 6 runs (120 atoms): 294 to 620 s each on 16 vCPUs (AMD EPYC).", "melt and quench of the insulator on the channel with PET-MAD, 10 runs (305 atoms): 1,133 to 4,837 s each on 16 vCPUs (AMD EPYC, Intel Xeon).", "r²SCAN relaxation of the stack in our DFT code, 10 runs (395 atoms): 416 to 1,172 s each on 16 vCPUs (AMD EPYC, Intel Xeon)."]}